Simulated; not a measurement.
{"material": "amorphous Ta₉₁W₉ oxide", "family": "optical oxide films and glasses", "design": {"base": "Ta", "second": "W", "second_percent": 9, "third": null, "third_percent": 0, "fourth": null, "fourth_percent": 0}, "nominal_atomic_percent": {"O": 71.79, "Ta": 25.67, "W": 2.54}, "method": "One cell of this glass, which learned potentials quenched from the melt and DFT then relaxed. One cell's values scatter about the glass's. Springs kept the hot anions from pairing. So fast a quench leaves more disorder than a real glass has, and the composition may really crystallise or unmix. VASP then calculated the cells in r²SCAN+rVV10 at one k-point, without spin. A cell counts as relaxed if no force is over 0.15 eV/Å. A learned potential proposes how the ions follow a strain or a field, and directions in which it slides are pinned. That can leave one cell's modulus a fifth too high. The moduli are Voigt's averages, an upper bound. Neighbours are counted within 1.32 times the cation's usual distance to its three nearest anions, and their means are over the cations. The mean bond length averages each kind of bond's median. The formation energy is from the elements' crystals and molecules, whose runs had their own cutoff and k-meshes, with no correction. The electrons' responses are plain r²SCAN's. The spectrum is of independent electrons on a finer mesh, with the empty bands raised by HSE06's shift. Tauc's line is fitted where α is 30,000 to 200,000 per cm, and no gap is given where it ends well below the cells' lowest transitions. The index is at 633 nm, from ε∞ in a finite field, with that spectrum's dispersion.", "check_against_measurements": {"summary": "Against measurements on dense films and bulk glasses of oxides and oxynitrides, this method's mean error, and its root-mean-square error in a change, were: density 1% low and 5% (45 cases); Young's modulus 18% low and 21% (29 cases); index 1% high and 3% (34 cases); dielectric constant κ 3% low and 37% (76 cases); Tauc gap 13% low and 23% (31 cases, and 1 with no value). Over amorphous materials of all sorts, they were 1% high and 2% for 50 bond lengths, and 1% high and 13% for 53 coordination numbers. No formation energy or thermal conductivity was compared.", "properties": {"density": {"bar": "met", "least_change_taken_as_resolved": "12%"}, "Young's modulus": {"bar": "missed, with an error in a change of 21% (23% among films), against a bar of 11% and 64% for predicting no change", "least_change_taken_as_resolved": "26%"}, "refractive index": {"bar": "missed, with an error in a change of 4.1% among films, against a bar of 3.5% and 19% for predicting no change", "least_change_taken_as_resolved": "7%"}, "dielectric constant κ": {"bar": "missed, with an error in a change of 37% (45% among films), against a bar of 15% and 90% for predicting no change", "least_change_taken_as_resolved": "57%"}, "Tauc gap": {"bar": "missed, with an error in a change of 23%, against a bar of 9% and 39% for predicting no change", "least_change_taken_as_resolved": "26%"}, "mean bond length": {"bar": "missed, with an error in a change of 2.7% among films, against a bar of 2% and 22% for predicting no change", "least_change_taken_as_resolved": "4%"}, "mean coordination number": {"bar": "missed, with an error in a change of 13% (15% among films), against a bar of 10% and 69% for predicting no change", "least_change_taken_as_resolved": "17%"}}}, "atoms_in_the_cell": {"O": 71, "Ta": 26, "W": 2}, "density_g_per_cm3": 7.387, "youngs_modulus_gpa": 88.904, "mean_coordination": 5.571, "mean_bond_length_angstrom": 1.942, "formation_energy_ev_per_atom": -2.967, "static_dielectric_constant": 19.448, "refractive_index": 2.113, "tauc_gap_ev": 4.31, "bulk_modulus_gpa": 67.629, "shear_modulus_gpa": 34.704, "electronic_dielectric_constant": 4.269, "hse06_gap_between_levels_at_gamma_ev": 4.332, "failures": [], "structure_from_the_learned_potential": {"cubic_cell_side_angstrom": 11.205, "positions_angstrom": {"O": [[3.424, 6.162, 4.827], [4.813, 5.796, 0.482], [0.301, 2.495, 3.615], [2.399, 5.981, 10.475], [10.542, 9.3, 0.384], [5.764, 1.85, 8.67], [2.395, 3.86, 8.765], [5.287, 8.05, 4.729], [9.755, 10.382, 2.757], [0.097, 9.554, 4.633], [7.002, 5.828, 6.255], [10.553, 4.161, 5.811], [10.931, 2.02, 7.506], [4.284, 8.998, 0.817], [5.298, 7.161, 7.44], [10.474, 7.147, 2.072], [7.871, 10.756, 0.631], [4.604, 4.592, 6.577], [3.883, 10.464, 3.01], [2.511, 8.538, 3.798], [0.259, 7.561, 7.349], [9.228, 9.184, 6.333], [9.349, 1.666, 5.33], [1.859, 3.301, 5.401], [11.187, 5.007, 8.293], [8.645, 5.045, 4.108], [3.26, 1.913, 7.014], [9.798, 4.594, 1.774], [10.847, 0.386, 10.815], [6.636, 8.603, 10.658], [1.368, 10.501, 2.283], [4.797, 0.543, 0.823], [8.095, 7.53, 8.607], [10.418, 9.387, 8.997], [5.555, 3.299, 10.945], [2.472, 2.227, 1.544], [5.827, 5.341, 4.103], [9.221, 2.179, 9.971], [9.471, 6.318, 6.618], [8.727, 7.772, 3.808], [9.517, 1.722, 1.463], [2.466, 0.996, 3.669], [6.505, 5.952, 9.778], [4.213, 10.831, 7.96], [2.198, 11.008, 11.158], [8.223, 4.212, 10.952], [6.004, 0.592, 6.131], [6.293, 9.323, 2.337], [2.984, 10.182, 5.709], [5.969, 11.118, 10.039], [1.04, 0.621, 5.697], [0.671, 6.487, 4.641], [1.419, 10.84, 8.442], [2.049, 5.507, 6.836], [6.586, 1.57, 3.475], [1.575, 8.536, 10.556], [7.964, 10.612, 4.595], [3.392, 1.77, 9.978], [4.044, 7.061, 2.384], [8.063, 0.58, 7.716], [6.452, 9.362, 8.142], [2.012, 4.779, 2.831], [1.838, 7.171, 1.519], [0.254, 3.561, 10.908], [8.439, 3.588, 7.543], [4.486, 7.66, 9.827], [4.14, 3.138, 3.741], [7.544, 6.259, 1.424], [6.559, 3.882, 1.964], [7.137, 3.216, 5.26], [10.967, 6.28, 10.57]], "Ta": [[6.099, 11.179, 7.977], [2.196, 6.593, 3.513], [0.747, 10.23, 10.103], [2.624, 0.163, 7.101], [3.573, 7.156, 0.272], [9.691, 8.179, 7.795], [2.985, 3.819, 6.949], [6.544, 4.955, 0.274], [6.036, 9.957, 0.511], [4.632, 8.73, 3.075], [0.269, 5.88, 6.459], [7.426, 1.154, 5.055], [11.15, 2.263, 5.464], [2.201, 2.94, 3.332], [8.958, 6.139, 2.619], [5.957, 3.507, 3.654], [9.631, 11.03, 1.034], [5.203, 6.315, 5.626], [1.761, 10.374, 4.189], [9.718, 3.275, 0.422], [1.067, 4.826, 9.758], [2.871, 0.358, 1.625], [9.398, 9.389, 4.386], [9.198, 2.013, 8.168], [0.256, 7.608, 0.511], [8.462, 4.771, 6.004]], "W": [[6.179, 7.594, 8.97], [5.037, 1.68, 10.354]]}}, "structure_relaxed_by_dft": {"cubic_cell_side_angstrom": 11.175, "positions_angstrom": {"O": [[3.422, 6.158, 4.806], [4.83, 5.773, 0.498], [0.317, 2.528, 3.583], [2.362, 5.916, 10.566], [10.536, 9.247, 0.397], [5.716, 1.825, 8.61], [2.463, 3.883, 8.763], [5.278, 8.065, 4.735], [9.687, 10.316, 2.755], [0.098, 9.516, 4.614], [7.032, 5.908, 6.219], [10.518, 4.191, 5.783], [10.921, 2.064, 7.487], [4.268, 8.987, 0.838], [5.247, 7.118, 7.444], [10.511, 7.048, 2.061], [7.859, 10.688, 0.577], [4.65, 4.574, 6.547], [3.853, 10.475, 2.994], [2.531, 8.539, 3.785], [0.286, 7.559, 7.366], [9.204, 9.158, 6.343], [9.337, 1.713, 5.328], [1.858, 3.325, 5.388], [0.035, 4.946, 8.245], [8.624, 4.983, 4.084], [3.232, 1.922, 6.992], [9.77, 4.522, 1.733], [10.854, 0.394, 10.831], [6.603, 8.549, 10.636], [1.314, 10.528, 2.28], [4.791, 0.543, 0.811], [8.065, 7.485, 8.615], [10.362, 9.374, 8.999], [5.548, 3.271, 10.908], [2.508, 2.257, 1.525], [5.85, 5.346, 4.102], [9.136, 2.064, 9.909], [9.47, 6.316, 6.631], [8.728, 7.71, 3.79], [9.417, 1.689, 1.472], [2.465, 1.031, 3.665], [6.454, 5.898, 9.738], [4.126, 10.776, 7.986], [2.226, 10.94, 11.129], [8.217, 4.18, 10.859], [5.827, 0.482, 6.042], [6.278, 9.35, 2.348], [2.982, 10.173, 5.692], [5.933, 11.074, 9.991], [1.019, 0.627, 5.663], [0.669, 6.478, 4.634], [1.361, 10.833, 8.414], [2.098, 5.538, 6.834], [6.584, 1.586, 3.555], [1.581, 8.478, 10.478], [7.97, 10.605, 4.634], [3.351, 1.745, 9.938], [4.057, 7.035, 2.392], [7.926, 0.718, 7.42], [6.422, 9.326, 8.098], [2.008, 4.796, 2.776], [1.853, 7.24, 1.539], [0.248, 3.456, 10.836], [8.471, 3.663, 7.602], [4.453, 7.617, 9.818], [4.141, 3.173, 3.762], [7.569, 6.234, 1.375], [6.564, 3.863, 1.969], [7.111, 3.226, 5.351], [10.914, 6.213, 10.507]], "Ta": [[5.988, 11.121, 7.898], [2.189, 6.592, 3.495], [0.757, 10.199, 10.087], [2.565, 0.186, 7.068], [3.578, 7.129, 0.301], [9.662, 8.142, 7.799], [3.011, 3.845, 6.933], [6.545, 4.913, 0.28], [6.016, 9.94, 0.507], [4.616, 8.727, 3.077], [0.296, 5.886, 6.464], [7.385, 1.127, 5.17], [11.129, 2.309, 5.438], [2.219, 2.97, 3.319], [8.967, 6.08, 2.596], [5.974, 3.496, 3.682], [9.604, 10.982, 1.04], [5.206, 6.324, 5.621], [1.759, 10.369, 4.17], [9.673, 3.206, 0.381], [1.071, 4.772, 9.754], [2.866, 0.38, 1.623], [9.372, 9.336, 4.394], [9.162, 2.019, 8.092], [0.274, 7.554, 0.471], [8.442, 4.767, 5.996]], "W": [[6.162, 7.555, 8.971], [5.005, 1.66, 10.309]]}}, "run_times": ["melt and quench on the learned potential PET-MAD-S 1.6 (with VASP's single points, to correct its pressure), 6 runs (99 to 103 atoms): 4,504 to 9,503 s each on 4 vCPUs (AMD EPYC, Intel Xeon).", "r²SCAN+rVV10 relaxation in VASP, 6 runs (99 to 103 atoms): 694 to 1,846 s each on 16 vCPUs (AMD EPYC).", "r²SCAN response to a field in VASP, 4 runs (99 to 103 atoms): 3,461 to 5,263 s each on 16 vCPUs (AMD EPYC).", "r²SCAN+rVV10 force constants in VASP, 4 runs (99 to 103 atoms): 718 to 1,386 s each on 16 vCPUs (AMD EPYC).", "r²SCAN+rVV10 elastic constants in VASP, 6 runs (99 to 103 atoms): 1,139 to 4,936 s each on 16 vCPUs (AMD EPYC, Intel Xeon).", "HSE06 levels in VASP, 4 runs (99 to 103 atoms): 262 to 632 s each on 16 vCPUs (AMD EPYC, Intel Xeon).", "r²SCAN optical spectrum in VASP, 4 runs (99 to 103 atoms): 695 to 1,998 s each on 16 vCPUs (AMD EPYC).", "r²SCAN response to a field in VASP (again, by damped steps, as the Born charges had missed their sum rule), 2 runs (99 to 103 atoms): 3,632 to 6,047 s each on 16 vCPUs (AMD EPYC, Intel Xeon)."]}